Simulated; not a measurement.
{"formula": "CuHg2BS4", "space_group": "I-4", "property": "point defect", "of": {"defect": "La on Hg's site", "site": ["Hg", "2c", 0, 0.5, 0.25]}, "method": {"name": "HSE06 supercell at one k-point, with the atoms held where r²SCAN left them after a search in PBEsol, and corrected for its size", "program": "VASP 6.6.1, with our DFT code for the band gap and the permittivities, and pydefect 0.10.1 for the correction"}, "notes": ["Only the nearest neighbours are listed, so longer bonds may be left out.", "A shallow level's depth isn't the hybrid's own, since the model takes its mass and permittivity from the study in r²SCAN.", "The remaining notes are on the crystal's structure and ground state.", "r²SCAN puts Cu's and Ag's filled d levels too high, so such a compound's gap is typically 0.6 to 1.1 eV too narrow, and can close."], "caution": "Some of these results are doubtful; see the notes after them.", "values": {"host_band_gap_eV": 1.25, "stable_charges": [1, 0], "transition_levels": [{"charges": "+1/0", "above_valence_band_eV": 1.25, "below_conduction_band_eV": 0.0, "kind": "shallow donor"}]}, "structure": {"cell": {"a": 5.493, "c": 10.195}, "sites": [["Cu", "2a", 0, 0, 0], ["Hg", "2b", 0, 0, 0.5], ["Hg", "2c", 0, 0.5, 0.25], ["B", "2d", 0, 0.5, 0.75], ["S", "8g", 0.1786, 0.2794, 0.8638]], "relaxed_in": "r²SCAN", "starting_structure": "a calculated one from the Alexandria database"}, "ground_state": {"method": "r²SCAN", "program": "our DFT code", "energy_above_hull_meV_per_atom": 34, "magnetic_order": "none"}, "notes_on_the_results": {"notes": ["Charges from +1 to −1 were calculated, in a supercell of 48 atoms whose images lie 10.1 Å apart. There, at one mean-value k-point, away from Γ, VASP relaxed 14 defect structures with PBEsol, and then, with r²SCAN, the best at each charge that the defect held. A relaxation stops, often at its first step in the second functional, once it is predicted to gain under 4 meV more in the first or 8 meV in the second, and that gain is counted. One that runs out of steps may have up to 50 meV left. The size correction (after Kumagai and Oba) uses a static permittivity of 17.2 to 19.8 by axis, from our DFT code's perturbation theory with r²SCAN. That functional gives this crystal a direct gap of only 0.44 eV, so the permittivity is a rough one, from a coarse k-mesh that avoids the points of high symmetry. Of two sites it is on the one that is lowest at a charge of +1, by 0.58 eV in PBEsol. Its other charges were started only there, and on another site its levels may differ.", "VASP then ran HSE06 on three of the defect's structures and on the perfect cell, with the atoms held. Those are the states that were stable in r²SCAN or might become so, with any other spin that lay lowest in PBEsol but that neither of the two could hold, and the hybrid hasn't tested any other charge. The valence-band top is the perfect cell's highest level, moved by r²SCAN's step from its k-point to the true top, and the gap of 1.3 eV is HSE06's by our DFT code. These values leave out spin–orbit coupling, which hardly changes the ground state's gap.", "As the Fermi level rises through the gap, the defect's charge goes from +1 to 0. (+1/0) is shallow: no deeper state of its electron was found, and a hydrogen-like model with a calculated band mass of 0.14 free-electron masses binds it by under 0.01 eV. No negative state was found to be stable in the gap (though the crossing (+1/−1) lies only 0.21 eV inside the conduction band).", "Counting from the valence-band top, the study from r²SCAN's energies, in the same gap, has (+1/0) shallow, under 0.01 eV from the conduction-band bottom by a hydrogen-like model.", "At a charge of +1, it has 4 S at 2.75 to 2.83 Å, where Hg had 4 S at 2.61 Å, and lies 0.4 Å off the site.", "In HSE06 some of the charge is in a band at a charge of 0, so that state is left out.", "At a charge of −1 at least one starting structure didn't settle, or rearranged the whole cell, and is left out. Where La has a partly filled d or f shell, its levels are less sure, since its structures and spins come from semilocal functionals, and a hybrid too can misplace such a shell.", "These further numbers aren't settled. A state at a charge of 0 isn't counted, since some of the charge is in a band. If it is counted, then by HSE06's own states, at +1, 0 and −1, (+1/0) lies 0.44 eV inside the conduction band. The energy of so spread an electron depends on the cell. At its one k-point, the perfect crystal's lowest empty level lies 0.59 eV above the conduction-band bottom, and the electron gains up to 0.14 eV by exchange with itself."], "on_the_method": {"known_error": "Twenty donors' levels were 0.13 eV from measured ones on average, but the eight deeper than 0.1 eV were 0.3 off and the worst 1.2."}}, "run_times": {"this_property": ["Our DFT code, HSE06 single point with band energies (8 atoms, 5×5×5 k-mesh, bands at 2 k-points): 1.9 min on 16 vCPUs (Intel Xeon).", "Our DFT code, r²SCAN single point with band energies (8 atoms, 128 k-points, bands at 4 k-points): 4 s on 4 vCPUs (AMD EPYC 9R45).", "Our DFT code, r²SCAN DFPT permittivity and Born charges with their ground state (8 atoms, 4×4×4 k-mesh): 3.5 min on 4 vCPUs (AMD EPYC 9R14).", "Our DFT code, r²SCAN DFPT Γ-point phonons with their ground state (8 atoms, 4×4×4 k-mesh): 15 min on 4 vCPUs (AMD EPYC 9R45).", "pydefect, finite-size charge corrections, 14 runs: 2 s each on 4 vCPUs (Intel Xeon), summing to 28 s.", "Its runs, timed or not, include those on the perfect crystal, and the semilocal search for the defect's structures."]}}